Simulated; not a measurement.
{"formula": "W5O11(PO4)2", "space_group": "P2_1", "property": "relaxed structure and formation energy", "method": {"name": "r²SCAN+U (U = 3 eV on W)", "program": "dft", "known_error": "On oxides and halides with a U in our tests, it missed measured formation enthalpies by 0.03 eV per atom and volumes by 1% on average. Its competing phases and elements may have used any of our builds. Put on one zero, their energies agreed within 0.13 meV per atom in nine of ten, but about one magnetic run in fifty ended in another state."}, "notes": ["A learned potential took the relaxation's first steps, and DFT finished it. No distortion of lower symmetry was looked for, except any that an order of spins or orbitals brings, so the crystal may be unstable against one.", "The values with spin–orbit coupling rest on a further run, with no atom moved and the spins started along c. All the others leave it out.", "The hull is built from a list of measured and predicted phases of these elements, in the same method. Most of those were relaxed by a learned potential and then loosely by DFT, which in a few left the potential's cell as it was.", "The energies of the metals with a U, and of O₂, F₂ and Cl₂, each have a shift that is fitted to measured formation enthalpies.", "The states at the Fermi level are averaged over about 0.1 eV.", "A label such as W1 counts that element's sites, in the structure's order.", "The formation energy is relative to W's fitted energy, black P (measured enthalpies usually start from red P or else from white P, which lies higher) and O₂'s fitted energy.", "The formation energy isn't corrected for spin–orbit coupling.", "The magnetic orders were compared without spin–orbit coupling, which is strong on W, and can change which is lowest.", "r²SCAN+U can choose the wrong magnetic order, or give one to a crystal that really has none.", "A U can give moments to a compound with one d electron that really has none, as it does the metal SrVO₃, and VO₂, whose ions really pair."], "caution": "Some of these results are doubtful; see the notes after them.", "values": {"formation_energy_eV_per_atom": -2.28, "energy_above_hull_meV_per_atom": 0, "band_gap_eV": 0.0, "states_at_fermi_level_per_eV_per_atom": 0.07, "unenhanced_sommerfeld_coefficient_mJ_per_K2_per_mol_of_atoms": 0.16, "density_g_per_cm3": 5.94, "volume_Å3_per_atom": 13.83, "magnetic_order": "ferrimagnetic", "kind_of_order_is_decided_in_this_method": false, "net_moment_μB_per_formula_unit": 0.24, "band_gap_with_spin_orbit_eV": 0.0, "states_at_fermi_level_with_spin_orbit_per_eV_per_atom": 0.08, "dimensions_of_bonding": 3, "is_polar": true, "nearest_neighbours_Å": {"P–O": 1.52, "W–O": 1.81}, "neighbours": {"W1, W2, W3, W4 and W5": "6 O at 1.81 to 2.03 Å [WO₆ octahedron, uneven bonds, angles 85 to 96°]", "P1 and P2": "4 O at 1.52 to 1.53 Å", "O1, O2, O4, O10, O13, O14, O15 and O16": "1 P at 1.52 to 1.53 Å and 1 W at 1.97 to 2.03 Å (P–O–W 152 to 173°)", "O3, O5, O6, O7, O8, O9, O11, O12, O17, O18 and O19": "2 W at 1.81 to 1.98 Å (163 to 179° apart)"}, "shortest_distances_of_other_pairs_Å": {"W–W": 3.74}, "lowest_mixture_of_other_formulas": [{"formula": "W3O7(PO4)", "space_group": "P2_12_12_1", "share_of_atoms": 0.577, "formation_energy_eV_per_atom": -2.272, "structure_is_from": "the Materials Project"}, {"formula": "W2O4(PO4)", "space_group": "P2_12_12_1", "share_of_atoms": 0.423, "formation_energy_eV_per_atom": -2.293, "structure_is_from": "the Materials Project"}], "energy_above_that_mixture_meV_per_atom": 0}, "measured": ["Measured at an unlisted temperature: a = 6.566 Å, b = 5.285 Å, c = 20.573 Å and β = 96.18° (Benmoussa et al., Journal of Solid State Chemistry, 1982; COD 1001234). The relaxed volume is 1.3% larger. In the measured cell, the relaxed fractional coordinates put every atom within 0.14 Å of its measured place.", "Measured: volume 13.65 Å³/atom (diffraction)."], "structure": {"cell": {"a": 6.596, "b": 5.308, "c": 20.656, "beta": 96.08}, "sites": [["W", "2a", 0.0277, 0, 0.1112], ["W", "2a", 0.0397, 0.4858, 0.6084], ["W", "2a", 0.3222, 0.9972, 0.9647], ["W", "2a", 0.3505, 0.9841, 0.5376], ["W", "2a", 0.3888, 0.497, 0.1834], ["P", "2a", 0.2477, 0.4752, 0.3407], ["P", "2a", 0.2891, 0.5072, 0.765], ["O", "2a", 0.1129, 0.4986, 0.8077], ["O", "2a", 0.1123, 0.6901, 0.3595], ["O", "2a", 0.1227, 0.7766, 0.9194], ["O", "2a", 0.1477, 0.2189, 0.3489], ["O", "2a", 0.1468, 0.9872, 0.4652], ["O", "2a", 0.1624, 0.2766, 0.9277], ["O", "2a", 0.1774, 0.9989, 0.0399], ["O", "2a", 0.1794, 0.7585, 0.5827], ["O", "2a", 0.1951, 0.7202, 0.15], ["O", "2a", 0.2022, 0.4758, 0.6939], ["O", "2a", 0.2126, 0.2641, 0.5745], ["O", "2a", 0.2323, 0.2246, 0.1584], ["O", "2a", 0.2817, 0.5072, 0.2693], ["O", "2a", 0.3967, 0.7621, 0.772], ["O", "2a", 0.4367, 0.2908, 0.7823], ["O", "2a", 0.4533, 0.4846, 0.3824], ["O", "2a", 0.47, 0.9953, 0.8873], ["O", "2a", 0.4792, 0.719, 0.9959], ["O", "2a", 0.4834, 0.7081, 0.5038]], "relaxed_in": "r²SCAN+U (U = 3 eV on W)", "before_relaxation": {"source": "a measured one from the Crystallography Open Database", "space_group": "P2_1", "cell": {"a": 6.566, "b": 5.285, "c": 20.573, "beta": 96.18}, "sites": [["W", "2a", 0.0286, 0, 0.1111], ["W", "2a", 0.0392, 0.4915, 0.6091], ["W", "2a", 0.3215, 0.999, 0.9643], ["W", "2a", 0.3504, 0.9886, 0.5377], ["W", "2a", 0.3898, 0.5002, 0.183], ["P", "2a", 0.2468, 0.4715, 0.3402], ["P", "2a", 0.2874, 0.5011, 0.7641], ["O", "2a", 0.1067, 0.4828, 0.808], ["O", "2a", 0.1161, 0.6993, 0.3596], ["O", "2a", 0.1254, 0.7718, 0.9208], ["O", "2a", 0.142, 0.2137, 0.3453], ["O", "2a", 0.1448, 0.9726, 0.4651], ["O", "2a", 0.1665, 0.2818, 0.9278], ["O", "2a", 0.1825, 0.9717, 0.0395], ["O", "2a", 0.185, 0.7569, 0.5854], ["O", "2a", 0.1877, 0.7231, 0.1477], ["O", "2a", 0.2008, 0.4762, 0.6948], ["O", "2a", 0.2092, 0.2629, 0.5754], ["O", "2a", 0.24, 0.2224, 0.158], ["O", "2a", 0.2794, 0.5117, 0.2695], ["O", "2a", 0.4066, 0.7512, 0.7728], ["O", "2a", 0.4355, 0.2852, 0.7805], ["O", "2a", 0.4565, 0.4798, 0.3802], ["O", "2a", 0.4668, 0.9961, 0.8869], ["O", "2a", 0.4812, 0.7079, 0.9948], ["O", "2a", 0.4933, 0.7056, 0.5041]]}}, "notes_on_the_results": {"notes": ["Through their 6 O, W1 and W4 each share corners with 5 W (W–O–W 163 to 178°) and 1 P. Through their 6 O, W2 and W5 each share corners with 3 W (W–O–W 163 to 179°) and 3 P. Through its 6 O, W3 shares corners with 6 W (W–O–W 165 to 179°). Through its 4 O, each P shares corners with 4 W.", "Another structure of this formula, one from the Materials Project in space group P2_1/c, lies 1 meV per atom above the crystal, which counts as a tie, and has nearly the same volume.", "The relaxed crystal is itself among the listed phases, one from the Materials Project, and the Materials Project or the COD lists a sample in its space group.", "The magnetic order is undecided, since the lowest states are too close to rank with confidence.", "Occupations of the d shells' natural orbitals, out of 1 for each spin, with U = 3 eV on W: W1, majority 0.43 × 2, 0.38, 0.36 × 2 and minority 0.37, 0.36, 0.35, 0.28, 0.27; W2, majority 0.45, 0.44, 0.39, 0.36 × 2 and minority 0.36 × 2, 0.28 × 3; W3, majority 0.49 × 2, 0.39, 0.36 × 2 and minority 0.37, 0.35, 0.34, 0.25 × 2; W4, majority 0.53, 0.52, 0.49, 0.36, 0.35 and minority 0.35, 0.34, 0.25, 0.24, 0.23. Other sites are left out.", "The electrons with a U may settle in several states, and this is the lowest that a search found in this cell.", "Its Fermi level lies about 1.0 eV above a gap of about 1.3 eV, with 4 electrons between them for every 52 atoms.", "The crystal comes out as a metal with its U, which suits insulators: a U favours moments, and an order of charges or orbitals that would open a gap can be missed."]}, "run_times": {"relaxation_and_ground_state": ["The learned potential PET-MAD, first guess at the structure, which DFT may not use (52 atoms): 26 s on 4 vCPUs (AMD EPYC).", "r²SCAN+U single point, 10 runs: from 48 s (52 atoms, 32 k-points, light settings) to 29 min (52 atoms, 120 k-points, spin-polarised) on 16 vCPUs, summing to 1.7 h.", "r²SCAN+U single point, 2 runs (104 atoms, 16 k-points, spin-polarised, light settings): 42 to 65 min each on 32 vCPUs.", "r²SCAN+U search for the lowest filling of the orbitals, 2 runs (52 atoms, 9 k-points, spin-polarised, light settings): 34 s to 7.9 min each on 16 vCPUs (AMD EPYC).", "r²SCAN+U relaxation, 6 runs (spin-polarised): from 4.5 min (52 atoms, 60 k-points, 7 steps) to 54 min (104 atoms, 32 k-points, 16 steps) on 16 vCPUs (AMD EPYC), summing to 2.2 h.", "r²SCAN+U relaxation (104 atoms, 72 k-points, spin-polarised, 15 steps): 57 min on 32 vCPUs (Intel Xeon).", "r²SCAN+U single point, 15 runs (spin-polarised): from 25 s (52 atoms, 12 k-points, light settings) to 53 min (104 atoms, 72 k-points) on 16 vCPUs (AMD EPYC), summing to 76 min.", "r²SCAN+U single point, with its SCF unconverged, 2 runs (104 atoms, 16 k-points, spin-polarised, light settings): 28 to 38 min each on 16 vCPUs (AMD EPYC).", "r²SCAN+U single point with band energies (52 atoms, 120 k-points, bands at 132 k-points, spin-polarised): 4.7 min on 16 vCPUs (AMD EPYC).", "r²SCAN+U single point with density of states (52 atoms, 36 k-points, 288-point k-mesh for the density of states, spin-polarised): 9.2 min on 16 vCPUs (AMD EPYC).", "r²SCAN+U+SOC single point with density of states (52 atoms, 36 k-points, 288-point k-mesh for the density of states): 1.8 h on 16 vCPUs (AMD EPYC).", "Together these used 222 vCPU-hours."]}}